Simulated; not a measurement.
{"formula": "SrYZn10", "space_group": "Pmmm", "property": "electric field gradients and quadrupole couplings", "method": {"name": "r²SCAN", "program": "dft", "known_error": "In our tests on 74 crystals, 83 quadrupole couplings of various elements lay typically 10% from the measured ones, and within 25% four times in five, though small ones can be far off."}, "notes": ["The gradients are for atoms at rest. Vzz is the tensor's principal value of largest size. A coupling is the size of eQVzz/h, for the isotope's tabulated quadrupole moment Q (Stone, IAEA, INDC(NDS)-0833, 2021). A site's number counts its element's sites in the structure's order."], "caution": "Some of these results are doubtful; see the notes after them.", "values": {"sites": {"Sr": {"Vzz_1e21_V_per_m2": 1.58, "asymmetry": 0.72, "isotope": "87Sr", "quadrupole_coupling_size_MHz": 11.6, "highest_NQR_line_MHz": 1.85}, "Y": {"Vzz_1e21_V_per_m2": -1.63, "asymmetry": 0.97}, "Zn1": {"Vzz_1e21_V_per_m2": 1.28, "asymmetry": 0.11, "Vzz_axis": "along c", "isotope": "67Zn", "quadrupole_coupling_size_MHz": 3.78, "highest_NQR_line_MHz": 1.13}, "Zn2": {"Vzz_1e21_V_per_m2": -1.63, "asymmetry": 0.88, "Vzz_axis": "along a", "isotope": "67Zn", "quadrupole_coupling_size_MHz": 4.8, "highest_NQR_line_MHz": 1.3}, "Zn3": {"Vzz_1e21_V_per_m2": -3.32, "asymmetry": 0.61, "Vzz_axis": "along a", "isotope": "67Zn", "quadrupole_coupling_size_MHz": 9.78, "highest_NQR_line_MHz": 2.76}, "Zn4": {"Vzz_1e21_V_per_m2": -3.75, "asymmetry": 0.46, "Vzz_axis": "along a", "isotope": "67Zn", "quadrupole_coupling_size_MHz": 11.1, "highest_NQR_line_MHz": 3.2}, "Zn5": {"Vzz_1e21_V_per_m2": 1.03, "asymmetry": 0.92, "Vzz_axis": "at 54° to its shortest bond (to Zn)", "isotope": "67Zn", "quadrupole_coupling_size_MHz": 3.03, "highest_NQR_line_MHz": 0.813}}}, "structure": {"cell": {"a": 4.165, "b": 5.376, "c": 9.285}, "sites": [["Sr", "1a", 0, 0, 0], ["Y", "1g", 0, 0.5, 0.5], ["Zn", "1d", 0.5, 0, 0.5], ["Zn", "1f", 0.5, 0.5, 0], ["Zn", "2q", 0, 0, 0.3381], ["Zn", "2r", 0, 0.5, 0.1719], ["Zn", "4v", 0.5, 0.2572, 0.2604]], "relaxed_in": "r²SCAN", "starting_structure": "a guess, made by putting other elements into a known structure and scaling its cell"}, "ground_state": {"method": "r²SCAN", "program": "dft", "energy_above_hull_meV_per_atom": 12, "magnetic_order": "none"}, "notes_on_the_results": {"notes": ["At Zn1, a coarser mesh of k-points changes the gradient by 9%.", "At Zn5, a coarser mesh of k-points changes the gradient by 16%.", "At Sr and Y, a coarser mesh of k-points may change the gradient by up to a quarter, or by 0.04 × 10²¹ V/m² where it is small.", "Where the asymmetry is near 1, Vzz's sign and axis say little."]}, "run_times": {"this_property": ["r²SCAN single point with electric field gradients, 2 runs (12 atoms): 11 s (880 k-points) and 13 s (432 k-points) on 16 vCPUs (AMD EPYC)."]}}